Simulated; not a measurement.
{"material": "amorphous Si₇₇Al₁₃La₁₀ oxide", "nominal_atomic_percent": {"Al": 4.51, "La": 3.47, "O": 65.34, "Si": 26.69}, "how_its_cells_were_made": "The learned potential PET-MAD-S 1.6 cooled 6 melts of about 101 atoms (starting temperature 4000 to 4500 K) at 88 to 99 K/ps, with its pressure corrected to DFT's, to 45% of their starting temperature, and then to 300 K in a few ps. VASP, in r²SCAN+rVV10 without spin, then relaxed each glass's atoms and volume at 0 K. Springs kept the hot anions from pairing. So fast a quench leaves more disorder than a real glass has, and the composition may really crystallise or unmix.", "cell": "Number 1 of 6. One cell's values scatter about the glass's.", "atoms_in_the_cell": {"Al": 5, "La": 3, "O": 66, "Si": 27}, "structure": {"method": "A learned potential's quench, last relaxed in r²SCAN+rVV10 by our DFT code.", "cubic_cell_side_angstrom": 11.263, "positions_angstrom": {"Al": [[10.85, 8.17, 5.06], [5.2, 1.54, 3.77], [9.26, 10.0, 7.16], [3.06, 3.2, 1.82], [7.49, 5.0, 10.59]], "La": [[9.44, 11.05, 4.0], [8.42, 2.08, 0.18], [2.48, 6.27, 4.61]], "O": [[0.75, 7.89, 3.66], [8.36, 4.65, 0.91], [3.33, 6.85, 2.55], [0.15, 7.98, 10.01], [9.99, 1.72, 9.96], [8.68, 4.1, 9.64], [0.98, 3.66, 5.32], [9.38, 4.2, 5.9], [6.22, 1.58, 6.56], [1.94, 0.88, 9.42], [10.7, 10.32, 11.19], [6.46, 0.99, 0.51], [8.18, 11.06, 6.16], [3.72, 4.2, 3.45], [1.8, 6.08, 8.99], [8.41, 2.05, 5.01], [6.01, 6.07, 11.16], [0.99, 8.04, 6.23], [8.3, 6.44, 9.68], [4.39, 1.75, 2.13], [10.28, 3.22, 3.53], [3.28, 8.88, 5.61], [9.58, 8.65, 3.62], [2.88, 8.26, 8.11], [8.45, 1.86, 7.79], [7.42, 9.39, 2.58], [8.44, 8.71, 8.07], [5.03, 10.44, 1.76], [6.49, 0.31, 3.6], [5.42, 10.31, 6.43], [10.02, 6.67, 5.37], [8.08, 6.84, 2.17], [2.08, 1.81, 6.93], [10.24, 9.66, 5.76], [8.86, 8.66, 10.7], [7.38, 7.55, 4.5], [4.09, 0.67, 7.84], [4.11, 7.85, 0.12], [6.11, 4.94, 2.22], [0.28, 1.43, 4.88], [6.29, 3.71, 11.02], [6.38, 8.21, 9.81], [2.51, 2.68, 0.2], [1.89, 10.49, 7.27], [4.45, 6.48, 9.11], [7.63, 6.01, 6.54], [0.15, 10.28, 2.51], [9.94, 0.9, 1.72], [5.55, 7.72, 6.26], [8.16, 4.55, 3.64], [10.0, 5.74, 7.82], [3.87, 4.56, 0.92], [3.84, 0.45, 11.11], [5.26, 9.18, 4.04], [1.8, 6.51, 0.31], [1.31, 0.54, 0.75], [1.99, 8.8, 1.46], [10.73, 8.06, 1.26], [10.9, 2.32, 7.44], [1.55, 2.9, 2.75], [4.19, 0.97, 5.07], [5.59, 5.61, 4.75], [6.0, 3.04, 4.05], [10.87, 5.5, 10.3], [3.21, 5.97, 6.73], [10.12, 11.1, 8.15]], "Si": [[6.55, 6.68, 5.55], [8.16, 8.08, 3.21], [0.73, 2.3, 6.28], [2.38, 1.19, 10.97], [7.98, 8.1, 9.47], [9.26, 5.74, 6.38], [2.48, 0.6, 7.94], [7.81, 5.27, 2.26], [2.87, 7.45, 1.15], [11.16, 11.25, 1.17], [4.93, 0.6, 6.45], [0.6, 8.7, 2.27], [9.93, 1.4, 8.41], [0.54, 2.81, 3.93], [5.27, 4.41, 3.72], [2.16, 8.96, 6.83], [5.16, 7.27, 10.32], [10.43, 8.74, 11.07], [4.89, 9.05, 5.6], [4.97, 0.62, 0.97], [0.9, 6.53, 10.24], [6.02, 10.14, 2.99], [3.1, 6.64, 8.17], [9.02, 3.49, 4.52], [9.61, 5.36, 9.31], [5.37, 4.69, 0.65], [7.79, 1.35, 6.43]]}}, "density": {"method": "The volume that VASP's r²SCAN+rVV10 gave after the learned potential's quench.", "known_error": "It was 4% from the measured density (root mean square) in 45 oxide glasses and dense films.", "g_per_cm3": 2.75}, "thermal_conductivity": {"method": "Calculated by the harmonic theory of Allen and Feldman, in r²SCAN+rVV10 without spin, by our plane-wave PAW DFT code. That relaxed the cell's atoms again at its volume, to 0.003 eV/Å, and found its force constants by perturbation theory, at 500 eV and Γ. They were interpolated to 4×4×4 wavevectors, with the long-ranged forces of the Born charges. A mode's diffusivity sums its couplings to the others by the heat flux, and we gave that sum's delta function a Gaussian's standard deviation of 1.5 meV, which is four spacings of the lower half of the modes. The modes have Bose–Einstein statistics, and the structure is frozen at every temperature. Anharmonicity, the long free paths of sound waves, any electrons' heat and a film's interfaces are left out.", "known_error": "It usually reads low, and it failed its check on films. For about 55 bulk oxide glasses at room temperature, it gave a median 0.8 of the measured value, and 0.65 to 1.1 for eight in ten. About a quarter of those were measured as diffusivities, which we multiplied by our own heat capacities. For 19 oxide and nitride films the median was 0.8 too, but that range was 0.5 to 1.6, and it predicted the changes between one laboratory's films no better than assuming none. In–Zn and In–Ga–Zn oxides read 0.45 to 0.75, and no oxide of Hf or Zr could be checked. Other temperatures are nearly unchecked, and the cold values can be much lower still, as Si₃N₄'s was at 100 K.", "at_300_k_w_per_m_k": 0.791, "along_x_y_and_z_at_300_k_w_per_m_k": [0.882, 0.683, 0.808], "by_temperature_w_per_m_k": {"100 K": 0.375, "150 K": 0.531, "200 K": 0.644, "250 K": 0.728, "300 K": 0.791, "400 K": 0.879, "500 K": 0.934, "600 K": 0.971}}, "dielectric_response": {"method": "Perturbation theory in r²SCAN+rVV10 by our DFT code, on a shifted 2×2×2 mesh, with the ions' part from the harmonic modes at Γ. One soft mode can dominate that part in a cell.", "known_error": "These weren't themselves checked against measurements. In 356 oxide cells both constants were a median 2% above those of a method in VASP, whose static constant erred by about 25% against measured oxides. That one was 1.6 to 1.8 times too high for five of nine films with much La or Zr, and only 0.4 to 0.6 of the four highest measured constants, those of Nb₂O₅, SrTa₂O₆, LaLuO₃ and a bismuth borate.", "electronic_dielectric_constant": 2.4, "static_dielectric_constant": 5.69, "mean_born_charges_e": {"Al": 2.7, "La": 3.81, "O": -1.67, "Si": 3.17}}, "run_times": ["r²SCAN+rVV10 relaxation, perturbation theory with a field and Allen–Feldman sums in our DFT code (101 atoms): 404 s on 16 vCPUs (AMD EPYC)."]}